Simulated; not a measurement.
{"formula": "GeS2", "space_group": "Fdd2", "property": "spin–orbit splittings at the band edges", "method": {"name": "r²SCAN with spin–orbit coupling", "program": "dft", "known_error": "In our tests on 11 semiconductors with no atom heavier than tellurium, r²SCAN's split-off energies were typically 5% under the measured ones (in Carrier and Wei, arXiv:cond-mat/0403409), while its gaps are usually too narrow, and its spin splittings have had only one test against measurement (Sakano et al., arXiv:1205.3005)."}, "notes": ["The bands, and so the gap, were made self-consistent with spin–orbit coupling, with no atom moved.", "Coordinates of k are in the reciprocal axes of the conventional cell.", "The remaining notes are on the crystal's structure and ground state.", "The gap in r²SCAN+rVV10 is typically 20 to 30% too narrow, by our tests."], "values": {"r²SCAN_gap_without_the_coupling_eV": 2.74, "r²SCAN_gap_with_the_coupling_eV": 2.74, "valence_top_at": "near k = (1, 0.96, 0.21)", "conduction_bottom_at": "near k = (0, 0.44, 0.17)", "valence_spin_splitting_meV": 0, "conduction_spin_splitting_meV": 8}, "measured": ["Measured on GeS2 (phase not stated): band gap 3.4 eV.", "Measured on GeS2 (amorphous): optical gap 3.15 eV.", "Measured on GeS2 (amorphous, glass): optical gap 3.2 eV (approximate)."], "structure": {"cell": {"a": 11.76, "b": 22.523, "c": 6.891}, "sites": [["Ge", "8a", 0, 0, 0], ["Ge", "16b", 0.1241, 0.1124, 0.2663], ["S", "16b", 0.0498, 0.4258, 0.3033], ["S", "16b", 0.0597, 0.3717, 0.8171], ["S", "16b", 0.0908, 0.2712, 0.4115]], "relaxed_in": "r²SCAN+rVV10", "starting_structure": "a calculated one from the Materials Project"}, "ground_state": {"method": "r²SCAN+rVV10", "program": "dft", "energy_above_hull_meV_per_atom": 7, "magnetic_order": "none"}, "notes_on_the_results": {"notes": ["Without the coupling, neither edge is a threefold level that lies clear of the other bands, so no split-off energy is given.", "Spins at the valence edge: the band's two branches lie within 1 meV of each other. The edge lies 0.190 Å⁻¹ from the zone-boundary point k = (1, 1, 0), where time reversal makes them meet, and 55 meV higher than the band there. That is more than the splitting, so the edge has been moved by something else, and no Rashba coefficient describes it.", "Spins at the conduction edge: the band's two branches lie 8.5 meV apart. The edge lies 0.195 Å⁻¹ from Γ, where time reversal makes them meet, and 49 meV lower than the band there. That is more than the splitting, so the edge has been moved by something else, and no Rashba coefficient describes it.", "The remaining notes are on the crystal's structure and ground state.", "The crystal lies 7 meV per atom above another structure of this formula, a measured one (COD 1528803) in space group I-42d."]}, "run_times": {"this_property": ["r²SCAN single point, 2 runs (18 atoms): 10 s (20 k-points) and 25 s (96 k-points) on 4 vCPUs (AMD EPYC).", "r²SCAN single point with band energies, 2 runs (18 atoms, 20 k-points): 13 s (bands at 37 k-points) and 25 s (bands at 55 k-points) on 16 vCPUs (AMD EPYC).", "r²SCAN single point with band energies (18 atoms, 20 k-points, bands at 20 k-points): 25 s on 4 vCPUs (AMD EPYC).", "r²SCAN+SOC single point with band energies (18 atoms, 20 k-points, with a search for the band edges): 6.7 min on 16 vCPUs (AMD EPYC).", "Together these used 2.0 vCPU-hours."]}}